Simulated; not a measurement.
{"material": "amorphous Si₀.₆In₀.₄O₁.₈ on 4H-SiC", "family": "amorphous insulators on GaN and silicon carbide", "design": {"channel": "4H-SiC", "host": "Si", "guest": "In", "share": 0.4, "nitrogen": 0}, "what": "one periodic stack of amorphous Si₀.₆In₀.₄O₁.₈ and 4H-SiC(0001), with two interfaces", "formula": "In16C120H24O84Si144", "method": "Quenched from the melt with the learned potential PET-MAD, and partly relaxed in r²SCAN with the channel's inner planes held. The barriers use this stack's line-up, HSE06 edges for the channel, and dielectric-dependent PBE0 edges for the vibrating glass. The channel is two mirrored halves, whose backs are capped with hydrogen and face each other across a gap.", "check_against_measurements": {"summary": "Barriers for holes were compared with 18 photoemission values from three groups, mostly of simple oxides on GaN. A change of insulator within one group's values was 0.63 eV off, against 1.03 eV for predicting no change, but among the metal oxides alone it was hardly better than predicting no change. Barriers for electrons failed the same check (1.6 eV off, no better than no change), and oxynitrides, the interface's own dipole and the other properties are unchecked.", "properties": {"barrier for holes": {"bar": "missed, with an error in a change of 0.63 eV, where 0.5 was allowed and predicting no change gives 1.03", "least_change_taken_as_resolved": "0.65 eV"}}, "failed": {"barrier for electrons": "an error in a change of 1.63 eV, against a bar of 0.50 and 1.60 for predicting no change"}}, "known_limit": "Against 12 measured cases on GaN and SiC, ten of this method's conduction edges were within about 0.8 eV, as often high as low. MgO's was about 3 eV too low, and that of an oxide of Al and Ti 1.5 eV too high. So a change in the barrier for electrons between insulators was no better than predicting none.", "caveats": ["By our own rule, a cell is partly crystallised if its cations' strongest Bragg peak is over half a perfect crystal's. Glassy ones have 0.15 to 0.4 of it, and some lie between.", "The hybrid's gaps of these glasses can miss those of real films by about 2 eV either way. Silica's is 9.9 eV against a measured 8.9 (Afanas'ev and Stesmans, 2000), and MgO's barriers on GaN are 2.3 eV for holes and 0.1 for electrons, against a measured 1.2 and 2.8 (Supardan and colleagues, 2019)."], "against_photoemission": "This very pair wasn't compared. In the check's SiO₂ on 4H-SiC, the insulator's conduction edge over the channel's valence edge is 0.13 eV above one group's measured value, and the barrier for holes is 0.88 eV above one group's measured value. This design may miss by another amount.", "quench_ps": 13.8, "partly_crystallised": false, "strongest_bragg_peak_of_the_cations": 0.216, "barriers_ev": {"electrons": -0.823, "holes": 3.444}, "r2scan_gap_at_one_k_point_ev": 0.946, "largest_force_left_ev_angstrom": 0.09, "structure_from_learned_potential": {"lattice_angstrom": [[9.228, 5.328, 0.0], [-9.228, 5.328, 0.0], [0.0, 0.0, 47.563]], "sites_fractional": [["Si", 0.002, 0.5059, 0.5748], ["Si", 0.1658, 0.8362, 0.5762], ["Si", 0.9977, 0.9914, 0.5784], ["Si", 0.164, 0.3303, 0.5779], ["Si", 0.3338, 0.6659, 0.5757], ["Si", 0.3412, 0.1665, 0.5782], ["Si", 0.4984, 0.5017, 0.5755], ["Si", 0.6642, 0.8327, 0.5757], ["Si", 0.4971, 0.9964, 0.5764], ["Si", 0.6693, 0.3375, 0.5747], ["Si", 0.8255, 0.6643, 0.5746], ["Si", 0.8288, 0.1731, 0.5788], ["C", 0.1697, 0.6714, 0.5627], ["C", 0.3324, 0.9999, 0.5628], ["C", 0.1672, 0.1627, 0.5657], ["C", 0.3297, 0.4967, 0.5631], ["C", 0.4995, 0.8322, 0.5623], ["C", 0.5003, 0.3355, 0.5632], ["C", 0.663, 0.6669, 0.5611], ["C", 0.8344, 0.0041, 0.5657], ["C", 0.6639, 0.1664, 0.563], ["C", 0.8343, 0.503, 0.5617], ["C", 0.9967, 0.8295, 0.5626], ["C", 0.9986, 0.334, 0.5639], ["Si", 0.1675, 0.668, 0.5231], ["Si", 0.333, 0.0002, 0.5234], ["Si", 0.1668, 0.1655, 0.5246], ["Si", 0.3325, 0.4993, 0.5234], ["Si", 0.4999, 0.8331, 0.5231], ["Si", 0.4996, 0.3333, 0.5234], ["Si", 0.6657, 0.6666, 0.5225], ["Si", 0.8339, 0.0015, 0.5244], ["Si", 0.6663, 0.1663, 0.5235], ["Si", 0.8336, 0.5007, 0.5226], ["Si", 0.9996, 0.8328, 0.5232], ["Si", 0.9994, 0.3328, 0.5239], ["C", 0.1667, 0.5, 0.5101], ["C", 0.3333, 0.8333, 0.5101], ["C", 0.1667, 1.0, 0.5101], ["C", 0.3333, 0.3333, 0.5101], ["C", 0.5, 0.6667, 0.5101], ["C", 0.5, 0.1667, 0.5101], ["C", 0.6667, 0.5, 0.5101], ["C", 0.8333, 0.8333, 0.5101], ["C", 0.6667, 1.0, 0.5101], ["C", 0.8333, 0.3333, 0.5101], ["C", 0.0, 0.6667, 0.5101], ["C", 0.0, 0.1667, 0.5101], ["Si", 0.1667, 0.5, 0.4703], ["Si", 0.3333, 0.8333, 0.4703], ["Si", 0.1667, 1.0, 0.4703], ["Si", 0.3333, 0.3333, 0.4703], ["Si", 0.5, 0.6667, 0.4703], ["Si", 0.5, 0.1667, 0.4703], ["Si", 0.6667, 0.5, 0.4703], ["Si", 0.8333, 0.8333, 0.4703], ["Si", 0.6667, 1.0, 0.4703], ["Si", 0.8333, 0.3333, 0.4703], ["Si", 0.0, 0.6667, 0.4703], ["Si", 0.0, 0.1667, 0.4703], ["C", 0.1667, 0.6667, 0.457], ["C", 0.3333, 0.0, 0.457], ["C", 0.1667, 0.1667, 0.457], ["C", 0.3333, 0.5, 0.457], ["C", 0.5, 0.8333, 0.457], ["C", 0.5, 0.3333, 0.457], ["C", 0.6667, 0.6667, 0.457], ["C", 0.8333, 0.0, 0.457], ["C", 0.6667, 0.1667, 0.457], ["C", 0.8333, 0.5, 0.457], ["C", 0.0, 0.8333, 0.457], ["C", 0.0, 0.3333, 0.457], ["Si", 0.1667, 0.6667, 0.4173], ["Si", 0.3333, 0.0, 0.4173], ["Si", 0.1667, 0.1667, 0.4173], ["Si", 0.3333, 0.5, 0.4173], ["Si", 0.5, 0.8333, 0.4173], ["Si", 0.5, 0.3333, 0.4173], ["Si", 0.6667, 0.6667, 0.4173], ["Si", 0.8333, 0.0, 0.4173], ["Si", 0.6667, 0.1667, 0.4173], ["Si", 0.8333, 0.5, 0.4173], ["Si", 0.0, 0.8333, 0.4173], ["Si", 0.0, 0.3333, 0.4173], ["C", 1.0, 0.5, 0.4042], ["C", 0.1667, 0.8333, 0.4042], ["C", 0.0, 0.0, 0.4042], ["C", 0.1667, 0.3333, 0.4042], ["C", 0.3333, 0.6667, 0.4042], ["C", 0.3333, 0.1667, 0.4042], ["C", 0.5, 0.5, 0.4042], ["C", 0.6667, 0.8333, 0.4042], ["C", 0.5, 1.0, 0.4042], ["C", 0.6667, 0.3333, 0.4042], ["C", 0.8333, 0.6667, 0.4042], ["C", 0.8333, 0.1667, 0.4042], ["Si", 1.0, 0.5, 0.3644], ["Si", 0.1667, 0.8333, 0.3644], ["Si", 0.0, 0.0, 0.3644], ["Si", 0.1667, 0.3333, 0.3644], ["Si", 0.3333, 0.6667, 0.3644], ["Si", 0.3333, 0.1667, 0.3644], ["Si", 0.5, 0.5, 0.3644], ["Si", 0.6667, 0.8333, 0.3644], ["Si", 0.5, 1.0, 0.3644], ["Si", 0.6667, 0.3333, 0.3644], ["Si", 0.8333, 0.6667, 0.3644], ["Si", 0.8333, 0.1667, 0.3644], ["C", 0.1667, 0.6667, 0.3512], ["C", 0.3333, 0.0, 0.3512], ["C", 0.1667, 0.1667, 0.3512], ["C", 0.3333, 0.5, 0.3512], ["C", 0.5, 0.8333, 0.3512], ["C", 0.5, 0.3333, 0.3512], ["C", 0.6667, 0.6667, 0.3512], ["C", 0.8333, 0.0, 0.3512], ["C", 0.6667, 0.1667, 0.3512], ["C", 0.8333, 0.5, 0.3512], ["C", 0.0, 0.8333, 0.3512], ["C", 0.0, 0.3333, 0.3512], ["H", 0.1667, 0.6667, 0.3287], ["H", 0.3333, 0.0, 0.3287], ["H", 0.1667, 0.1667, 0.3287], ["H", 0.3333, 0.5, 0.3287], ["H", 0.5, 0.8333, 0.3287], ["H", 0.5, 0.3333, 0.3287], ["H", 0.6667, 0.6667, 0.3287], ["H", 0.8333, 0.0, 0.3287], ["H", 0.6667, 0.1667, 0.3287], ["H", 0.8333, 0.5, 0.3287], ["H", 0.0, 0.8333, 0.3287], ["H", 0.0, 0.3333, 0.3287], ["Si", 0.0023, 0.4999, 0.0003], ["Si", 0.165, 0.8325, 0.0005], ["Si", 0.0002, 0.9999, 0.0005], ["Si", 0.1662, 0.3328, 0.0016], ["Si", 0.3366, 0.6671, 0.0006], ["Si", 0.3333, 0.1657, 0.001], ["Si", 0.5013, 0.5014, 0.9999], ["Si", 0.6683, 0.8388, 0.9989], ["Si", 0.5017, 0.0022, 0.9997], ["Si", 0.6602, 0.3373, 0.9968], ["Si", 0.8419, 0.6767, 0.9986], ["Si", 0.8335, 0.1694, 0.0008], ["C", 0.1671, 0.6667, 0.0131], ["C", 0.3331, 0.9988, 0.0133], ["C", 0.1665, 0.1671, 0.0134], ["C", 0.3339, 0.499, 0.0134], ["C", 0.5011, 0.8355, 0.0135], ["C", 0.4992, 0.3343, 0.0135], ["C", 0.6698, 0.6698, 0.012], ["C", 0.8358, 0.0039, 0.0133], ["C", 0.6674, 0.1727, 0.0121], ["C", 0.8332, 0.5018, 0.0106], ["C", 0.0031, 0.8373, 0.0144], ["C", 0.001, 0.335, 0.0143], ["Si", 0.1667, 0.6668, 0.0529], ["Si", 0.3333, 0.9995, 0.0529], ["Si", 0.1665, 0.1666, 0.0532], ["Si", 0.3337, 0.4997, 0.0531], ["Si", 0.5004, 0.8339, 0.0528], ["Si", 0.5005, 0.3336, 0.0528], ["Si", 0.6675, 0.6674, 0.0521], ["Si", 0.8336, 0.0004, 0.0529], ["Si", 0.6666, 0.1683, 0.0523], ["Si", 0.8327, 0.5, 0.0519], ["Si", 0.0003, 0.834, 0.0533], ["Si", 0.0001, 0.3336, 0.0535], ["C", 0.1667, 0.5, 0.0661], ["C", 0.3333, 0.8333, 0.0661], ["C", 0.1667, 1.0, 0.0661], ["C", 0.3333, 0.3333, 0.0661], ["C", 0.5, 0.6667, 0.0661], ["C", 0.5, 0.1667, 0.0661], ["C", 0.6667, 0.5, 0.0661], ["C", 0.8333, 0.8333, 0.0661], ["C", 0.6667, 1.0, 0.0661], ["C", 0.8333, 0.3333, 0.0661], ["C", 0.0, 0.6667, 0.0661], ["C", 0.0, 0.1667, 0.0661], ["Si", 0.1667, 0.5, 0.1059], ["Si", 0.3333, 0.8333, 0.1059], ["Si", 0.1667, 1.0, 0.1059], ["Si", 0.3333, 0.3333, 0.1059], ["Si", 0.5, 0.6667, 0.1059], ["Si", 0.5, 0.1667, 0.1059], ["Si", 0.6667, 0.5, 0.1059], ["Si", 0.8333, 0.8333, 0.1059], ["Si", 0.6667, 1.0, 0.1059], ["Si", 0.8333, 0.3333, 0.1059], ["Si", 0.0, 0.6667, 0.1059], ["Si", 0.0, 0.1667, 0.1059], ["C", 0.1667, 0.6667, 0.1191], ["C", 0.3333, 0.0, 0.1191], ["C", 0.1667, 0.1667, 0.1191], ["C", 0.3333, 0.5, 0.1191], ["C", 0.5, 0.8333, 0.1191], ["C", 0.5, 0.3333, 0.1191], ["C", 0.6667, 0.6667, 0.1191], ["C", 0.8333, 0.0, 0.1191], ["C", 0.6667, 0.1667, 0.1191], ["C", 0.8333, 0.5, 0.1191], ["C", 0.0, 0.8333, 0.1191], ["C", 0.0, 0.3333, 0.1191], ["Si", 0.1667, 0.6667, 0.1588], ["Si", 0.3333, 0.0, 0.1588], ["Si", 0.1667, 0.1667, 0.1588], ["Si", 0.3333, 0.5, 0.1588], ["Si", 0.5, 0.8333, 0.1588], ["Si", 0.5, 0.3333, 0.1588], ["Si", 0.6667, 0.6667, 0.1588], ["Si", 0.8333, 0.0, 0.1588], ["Si", 0.6667, 0.1667, 0.1588], ["Si", 0.8333, 0.5, 0.1588], ["Si", 0.0, 0.8333, 0.1588], ["Si", 0.0, 0.3333, 0.1588], ["C", 1.0, 0.5, 0.1719], ["C", 0.1667, 0.8333, 0.1719], ["C", 0.0, 0.0, 0.1719], ["C", 0.1667, 0.3333, 0.1719], ["C", 0.3333, 0.6667, 0.1719], ["C", 0.3333, 0.1667, 0.1719], ["C", 0.5, 0.5, 0.1719], ["C", 0.6667, 0.8333, 0.1719], ["C", 0.5, 1.0, 0.1719], ["C", 0.6667, 0.3333, 0.1719], ["C", 0.8333, 0.6667, 0.1719], ["C", 0.8333, 0.1667, 0.1719], ["Si", 1.0, 0.5, 0.2118], ["Si", 0.1667, 0.8333, 0.2118], ["Si", 0.0, 0.0, 0.2118], ["Si", 0.1667, 0.3333, 0.2118], ["Si", 0.3333, 0.6667, 0.2118], ["Si", 0.3333, 0.1667, 0.2118], ["Si", 0.5, 0.5, 0.2118], ["Si", 0.6667, 0.8333, 0.2118], ["Si", 0.5, 1.0, 0.2118], ["Si", 0.6667, 0.3333, 0.2118], ["Si", 0.8333, 0.6667, 0.2118], ["Si", 0.8333, 0.1667, 0.2118], ["C", 0.1667, 0.6667, 0.225], ["C", 0.3333, 0.0, 0.225], ["C", 0.1667, 0.1667, 0.225], ["C", 0.3333, 0.5, 0.225], ["C", 0.5, 0.8333, 0.225], ["C", 0.5, 0.3333, 0.225], ["C", 0.6667, 0.6667, 0.225], ["C", 0.8333, 0.0, 0.225], ["C", 0.6667, 0.1667, 0.225], ["C", 0.8333, 0.5, 0.225], ["C", 0.0, 0.8333, 0.225], ["C", 0.0, 0.3333, 0.225], ["H", 0.1667, 0.6667, 0.2475], ["H", 0.3333, 0.0, 0.2475], ["H", 0.1667, 0.1667, 0.2475], ["H", 0.3333, 0.5, 0.2475], ["H", 0.5, 0.8333, 0.2475], ["H", 0.5, 0.3333, 0.2475], ["H", 0.6667, 0.6667, 0.2475], ["H", 0.8333, 0.0, 0.2475], ["H", 0.6667, 0.1667, 0.2475], ["H", 0.8333, 0.5, 0.2475], ["H", 0.0, 0.8333, 0.2475], ["H", 0.0, 0.3333, 0.2475], ["O", 0.6537, 0.6744, 0.6566], ["Si", 0.0032, 0.5607, 0.6414], ["O", 0.4701, 0.1372, 0.8971], ["O", 0.8808, 0.362, 0.7754], ["O", 0.8524, 0.1931, 0.9663], ["O", 0.5356, 0.0145, 0.8559], ["In", 0.0387, 0.8002, 0.7419], ["O", 0.2463, 0.5325, 0.8211], ["O", 0.6952, 0.0867, 0.9044], ["O", 0.6818, 0.8599, 0.9661], ["In", 0.2761, 0.1984, 0.8083], ["Si", 0.4965, 0.0693, 0.827], ["O", 0.339, 0.6537, 0.967], ["O", 0.3518, 0.1411, 0.774], ["O", 0.4631, 0.142, 0.7231], ["In", 0.0413, 0.2828, 0.8792], ["In", 0.3595, 0.826, 0.6387], ["O", 0.4907, 0.9848, 0.6097], ["In", 0.0644, 0.3763, 0.7971], ["O", 0.4044, 0.1533, 0.8366], ["Si", 0.0156, 0.8678, 0.7998], ["O", 0.578, 0.7206, 0.7087], ["O", 0.6514, 0.1917, 0.8124], ["O", 0.3347, 0.6612, 0.6099], ["O", 0.8388, 0.6511, 0.7252], ["O", 0.0073, 0.525, 0.6083], ["O", 0.5978, 0.9861, 0.7159], ["O", 0.6318, 0.1242, 0.7608], ["O", 0.08, 0.6249, 0.7293], ["O", 0.1824, 0.7284, 0.8502], ["Si", 0.3149, 0.5036, 0.8486], ["O", 0.7438, 0.6798, 0.8724], ["O", 0.3757, 0.1702, 0.6118], ["O", 0.3348, 0.9889, 0.6565], ["O", 0.8706, 0.4044, 0.6521], ["O", 0.6382, 0.5457, 0.8247], ["O", 0.8793, 0.7099, 0.9654], ["Si", 0.7476, 0.2015, 0.7852], ["O", 0.8968, 0.8102, 0.9183], ["In", 0.2304, 0.0729, 0.6837], ["In", 0.244, 0.7415, 0.8094], ["O", 0.2134, 0.4618, 0.7346], ["O", 0.4796, 0.6137, 0.8558], ["O", 0.1496, 0.8202, 0.9655], ["In", 0.8545, 0.4688, 0.7393], ["O", 0.6015, 0.1916, 0.6493], ["Si", 0.647, 0.6743, 0.8457], ["O", 0.5084, 0.0136, 0.9659], ["O", 0.2984, 0.2646, 0.7302], ["O", 0.0529, 0.9463, 0.662], ["Si", 0.6576, 0.6673, 0.6229], ["Si", 0.784, 0.5646, 0.8098], ["O", 0.017, 0.4818, 0.9651], ["In", 0.2238, 0.6926, 0.9395], ["Si", 0.6038, 0.1219, 0.8827], ["Si", 0.0425, 0.8606, 0.6335], ["O", 0.4224, 0.9358, 0.8059], ["O", 0.6982, 0.8234, 0.8293], ["In", 0.7634, 0.9167, 0.7921], ["O", 0.635, 0.3496, 0.9623], ["In", 0.6676, 0.6389, 0.7475], ["O", 0.8399, 0.4624, 0.8237], ["O", 0.5115, 0.5227, 0.6104], ["In", 0.2613, 0.4839, 0.6396], ["Si", 0.0049, 0.854, 0.9455], ["O", 0.2041, 0.3103, 0.7797], ["In", 0.3606, 0.2308, 0.8772], ["Si", 0.523, 0.6781, 0.675], ["Si", 0.5423, 0.8266, 0.7289], ["Si", 0.2998, 0.3902, 0.7504], ["Si", 0.2134, 0.6103, 0.7431], ["O", 0.9144, 0.8689, 0.773], ["O", 0.1253, 0.8253, 0.7835], ["O", 0.3824, 0.519, 0.6739], ["O", 0.9405, 0.2882, 0.8407], ["O", 0.6787, 0.5395, 0.9212], ["O", 0.498, 0.4936, 0.9656], ["O", 0.4613, 0.5046, 0.7591], ["O", 0.7583, 0.5395, 0.7761], ["O", 0.1582, 0.1919, 0.8937], ["O", 0.9755, 0.6951, 0.6465], ["In", 0.1902, 0.1852, 0.937], ["O", 0.9092, 0.728, 0.8186], ["O", 0.4936, 0.8034, 0.6654], ["O", 0.6195, 0.7508, 0.9104], ["O", 0.4157, 0.3203, 0.9221], ["O", 0.8148, 0.1971, 0.6131], ["O", 0.9588, 0.4837, 0.8725], ["O", 0.0105, 0.993, 0.9655], ["O", 0.3276, 0.1601, 0.9669], ["O", 0.1759, 0.5923, 0.7765], ["O", 0.7952, 0.6605, 0.6089], ["O", 0.1609, 0.3251, 0.6119], ["Si", 0.7478, 0.2828, 0.6313], ["O", 0.3696, 0.752, 0.7361], ["Si", 0.5582, 0.4243, 0.9421], ["O", 0.6596, 0.8102, 0.6099], ["Si", 0.332, 0.1379, 0.7413], ["O", 0.3893, 0.2458, 0.6639], ["O", 0.213, 0.5121, 0.8748], ["O", 0.1385, 0.3158, 0.9658], ["O", 0.1137, 0.6704, 0.9055], ["O", 0.0815, 0.0156, 0.817], ["Si", 0.7339, 0.6994, 0.9065], ["In", 0.3736, 0.0311, 0.936], ["In", 0.6014, 0.9057, 0.9312], ["O", 0.1566, 0.9742, 0.9267], ["O", 0.0123, 0.3236, 0.9198], ["O", 0.9901, 0.9497, 0.6119], ["O", 0.7033, 0.2809, 0.8677], ["O", 0.289, 0.3366, 0.846], ["O", 0.1903, 0.996, 0.7257], ["Si", 0.614, 0.1387, 0.7272], ["O", 0.7467, 0.2873, 0.716], ["O", 0.635, 0.8222, 0.7565], ["Si", 0.4349, 0.1541, 0.643], ["O", 0.3969, 0.8636, 0.9199], ["Si", 0.9951, 0.3272, 0.9522], ["Si", 0.8486, 0.3723, 0.8499], ["Si", 0.1245, 0.6154, 0.8752], ["O", 0.6909, 0.357, 0.6084], ["O", 0.1602, 0.6029, 0.6544], ["O", 0.8509, 0.1322, 0.7914], ["O", 0.1622, 0.8473, 0.6112]]}, "structure_after_r2scan": {"lattice_angstrom": [[9.228, 5.328, 0.0], [-9.228, 5.328, 0.0], [0.0, 0.0, 47.563]], "sites_fractional": [["Si", 0.0014, 0.505, 0.5747], ["Si", 0.165, 0.8352, 0.5759], ["Si", 0.9975, 0.9912, 0.5782], ["Si", 0.1631, 0.3289, 0.5775], ["Si", 0.3333, 0.665, 0.5754], ["Si", 0.3408, 0.1659, 0.5781], ["Si", 0.498, 0.5005, 0.5751], ["Si", 0.6639, 0.8318, 0.5757], ["Si", 0.4966, 0.9954, 0.5763], ["Si", 0.669, 0.3364, 0.5746], ["Si", 0.8256, 0.6636, 0.5744], ["Si", 0.8285, 0.1718, 0.5784], ["C", 0.1689, 0.6703, 0.5627], ["C", 0.3321, 0.9993, 0.563], ["C", 0.1671, 0.1619, 0.5656], ["C", 0.3294, 0.4959, 0.5631], ["C", 0.4993, 0.8316, 0.5624], ["C", 0.5001, 0.3345, 0.5633], ["C", 0.6629, 0.6663, 0.5612], ["C", 0.8339, 0.0032, 0.5658], ["C", 0.6633, 0.1654, 0.563], ["C", 0.8339, 0.5021, 0.5618], ["C", 0.9962, 0.829, 0.5626], ["C", 0.9982, 0.3335, 0.5639], ["Si", 0.1674, 0.6679, 0.5231], ["Si", 0.333, 1.0, 0.5235], ["Si", 0.1668, 0.1652, 0.5245], ["Si", 0.3325, 0.4991, 0.5234], ["Si", 0.4999, 0.8329, 0.5231], ["Si", 0.4995, 0.3331, 0.5234], ["Si", 0.6657, 0.6665, 0.5225], ["Si", 0.8338, 0.0013, 0.5243], ["Si", 0.6661, 0.166, 0.5234], ["Si", 0.8336, 0.5006, 0.5227], ["Si", 0.9995, 0.8325, 0.5231], ["Si", 0.9993, 0.3328, 0.5238], ["C", 0.1667, 0.5, 0.5101], ["C", 0.3333, 0.8333, 0.5101], ["C", 0.1667, 1.0, 0.5101], ["C", 0.3333, 0.3333, 0.5101], ["C", 0.5, 0.6667, 0.5101], ["C", 0.5, 0.1667, 0.5101], ["C", 0.6667, 0.5, 0.5101], ["C", 0.8333, 0.8333, 0.5101], ["C", 0.6667, 1.0, 0.5101], ["C", 0.8333, 0.3333, 0.5101], ["C", 0.0, 0.6667, 0.5101], ["C", 0.0, 0.1667, 0.5101], ["Si", 0.1667, 0.5, 0.4703], ["Si", 0.3333, 0.8333, 0.4703], ["Si", 0.1667, 1.0, 0.4703], ["Si", 0.3333, 0.3333, 0.4703], ["Si", 0.5, 0.6667, 0.4703], ["Si", 0.5, 0.1667, 0.4703], ["Si", 0.6667, 0.5, 0.4703], ["Si", 0.8333, 0.8333, 0.4703], ["Si", 0.6667, 1.0, 0.4703], ["Si", 0.8333, 0.3333, 0.4703], ["Si", 0.0, 0.6667, 0.4703], ["Si", 0.0, 0.1667, 0.4703], ["C", 0.1667, 0.6667, 0.457], ["C", 0.3333, 0.0, 0.457], ["C", 0.1667, 0.1667, 0.457], ["C", 0.3333, 0.5, 0.457], ["C", 0.5, 0.8333, 0.457], ["C", 0.5, 0.3333, 0.457], ["C", 0.6667, 0.6667, 0.457], ["C", 0.8333, 0.0, 0.457], ["C", 0.6667, 0.1667, 0.457], ["C", 0.8333, 0.5, 0.457], ["C", 0.0, 0.8333, 0.457], ["C", 0.0, 0.3333, 0.457], ["Si", 0.1667, 0.6667, 0.4173], ["Si", 0.3333, 0.0, 0.4173], ["Si", 0.1667, 0.1667, 0.4173], ["Si", 0.3333, 0.5, 0.4173], ["Si", 0.5, 0.8333, 0.4173], ["Si", 0.5, 0.3333, 0.4173], ["Si", 0.6667, 0.6667, 0.4173], ["Si", 0.8333, 0.0, 0.4173], ["Si", 0.6667, 0.1667, 0.4173], ["Si", 0.8333, 0.5, 0.4173], ["Si", 0.0, 0.8333, 0.4173], ["Si", 0.0, 0.3333, 0.4173], ["C", 1.0, 0.5, 0.4042], ["C", 0.1667, 0.8333, 0.4042], ["C", 0.0, 0.0, 0.4042], ["C", 0.1667, 0.3333, 0.4042], ["C", 0.3333, 0.6667, 0.4042], ["C", 0.3333, 0.1667, 0.4042], ["C", 0.5, 0.5, 0.4042], ["C", 0.6667, 0.8333, 0.4042], ["C", 0.5, 1.0, 0.4042], ["C", 0.6667, 0.3333, 0.4042], ["C", 0.8333, 0.6667, 0.4042], ["C", 0.8333, 0.1667, 0.4042], ["Si", 1.0, 0.5, 0.3644], ["Si", 0.1667, 0.8333, 0.3644], ["Si", 0.0, 0.0, 0.3644], ["Si", 0.1667, 0.3333, 0.3644], ["Si", 0.3333, 0.6667, 0.3644], ["Si", 0.3333, 0.1667, 0.3644], ["Si", 0.5, 0.5, 0.3644], ["Si", 0.6667, 0.8333, 0.3644], ["Si", 0.5, 1.0, 0.3644], ["Si", 0.6667, 0.3333, 0.3644], ["Si", 0.8333, 0.6667, 0.3644], ["Si", 0.8333, 0.1667, 0.3644], ["C", 0.1667, 0.6667, 0.3512], ["C", 0.3333, 0.0, 0.3512], ["C", 0.1667, 0.1667, 0.3512], ["C", 0.3333, 0.5, 0.3512], ["C", 0.5, 0.8333, 0.3512], ["C", 0.5, 0.3333, 0.3512], ["C", 0.6667, 0.6667, 0.3512], ["C", 0.8333, 0.0, 0.3512], ["C", 0.6667, 0.1667, 0.3512], ["C", 0.8333, 0.5, 0.3512], ["C", 0.0, 0.8333, 0.3512], ["C", 0.0, 0.3333, 0.3512], ["H", 0.1667, 0.6667, 0.3287], ["H", 0.3333, 0.0, 0.3287], ["H", 0.1667, 0.1667, 0.3287], ["H", 0.3333, 0.5, 0.3287], ["H", 0.5, 0.8333, 0.3287], ["H", 0.5, 0.3333, 0.3287], ["H", 0.6667, 0.6667, 0.3287], ["H", 0.8333, 0.0, 0.3287], ["H", 0.6667, 0.1667, 0.3287], ["H", 0.8333, 0.5, 0.3287], ["H", 0.0, 0.8333, 0.3287], ["H", 0.0, 0.3333, 0.3287], ["Si", 0.0022, 0.499, 0.0008], ["Si", 0.1713, 0.8324, 0.0009], ["Si", 0.9979, 0.0004, 0.0009], ["Si", 0.1663, 0.3325, 0.0021], ["Si", 0.3366, 0.6661, 0.0002], ["Si", 0.3316, 0.1636, 0.001], ["Si", 0.5002, 0.4998, 0.9999], ["Si", 0.6672, 0.8362, 0.9991], ["Si", 0.5019, 0.0009, 0.9996], ["Si", 0.6593, 0.3358, 0.9969], ["Si", 0.8438, 0.6777, 0.998], ["Si", 0.8317, 0.1675, 0.0014], ["C", 0.1671, 0.664, 0.0136], ["C", 0.3355, 0.0001, 0.0137], ["C", 0.1658, 0.1662, 0.0134], ["C", 0.3342, 0.4987, 0.0134], ["C", 0.5009, 0.8342, 0.0133], ["C", 0.498, 0.3327, 0.0133], ["C", 0.6705, 0.6683, 0.0116], ["C", 0.8333, 0.0019, 0.0137], ["C", 0.6666, 0.1718, 0.0121], ["C", 0.8334, 0.5021, 0.01], ["C", 0.005, 0.8375, 0.0136], ["C", 0.0002, 0.3336, 0.0144], ["Si", 0.1668, 0.666, 0.0531], ["Si", 0.3339, 0.9999, 0.053], ["Si", 0.1664, 0.1663, 0.0533], ["Si", 0.3337, 0.4997, 0.0531], ["Si", 0.5001, 0.8335, 0.0527], ["Si", 0.5, 0.3329, 0.0528], ["Si", 0.6677, 0.667, 0.0521], ["Si", 0.833, 0.0001, 0.0531], ["Si", 0.6662, 0.168, 0.0524], ["Si", 0.8327, 0.5002, 0.0519], ["Si", 0.0006, 0.834, 0.053], ["Si", 0.0001, 0.3335, 0.0537], ["C", 0.1667, 0.5, 0.0661], ["C", 0.3333, 0.8333, 0.0661], ["C", 0.1667, 1.0, 0.0661], ["C", 0.3333, 0.3333, 0.0661], ["C", 0.5, 0.6667, 0.0661], ["C", 0.5, 0.1667, 0.0661], ["C", 0.6667, 0.5, 0.0661], ["C", 0.8333, 0.8333, 0.0661], ["C", 0.6667, 1.0, 0.0661], ["C", 0.8333, 0.3333, 0.0661], ["C", 0.0, 0.6667, 0.0661], ["C", 0.0, 0.1667, 0.0661], ["Si", 0.1667, 0.5, 0.1059], ["Si", 0.3333, 0.8333, 0.1059], ["Si", 0.1667, 1.0, 0.1059], ["Si", 0.3333, 0.3333, 0.1059], ["Si", 0.5, 0.6667, 0.1059], ["Si", 0.5, 0.1667, 0.1059], ["Si", 0.6667, 0.5, 0.1059], ["Si", 0.8333, 0.8333, 0.1059], ["Si", 0.6667, 1.0, 0.1059], ["Si", 0.8333, 0.3333, 0.1059], ["Si", 0.0, 0.6667, 0.1059], ["Si", 0.0, 0.1667, 0.1059], ["C", 0.1667, 0.6667, 0.1191], ["C", 0.3333, 0.0, 0.1191], ["C", 0.1667, 0.1667, 0.1191], ["C", 0.3333, 0.5, 0.1191], ["C", 0.5, 0.8333, 0.1191], ["C", 0.5, 0.3333, 0.1191], ["C", 0.6667, 0.6667, 0.1191], ["C", 0.8333, 0.0, 0.1191], ["C", 0.6667, 0.1667, 0.1191], ["C", 0.8333, 0.5, 0.1191], ["C", 0.0, 0.8333, 0.1191], ["C", 0.0, 0.3333, 0.1191], ["Si", 0.1667, 0.6667, 0.1588], ["Si", 0.3333, 0.0, 0.1588], ["Si", 0.1667, 0.1667, 0.1588], ["Si", 0.3333, 0.5, 0.1588], ["Si", 0.5, 0.8333, 0.1588], ["Si", 0.5, 0.3333, 0.1588], ["Si", 0.6667, 0.6667, 0.1588], ["Si", 0.8333, 0.0, 0.1588], ["Si", 0.6667, 0.1667, 0.1588], ["Si", 0.8333, 0.5, 0.1588], ["Si", 0.0, 0.8333, 0.1588], ["Si", 0.0, 0.3333, 0.1588], ["C", 1.0, 0.5, 0.1719], ["C", 0.1667, 0.8333, 0.1719], ["C", 0.0, 0.0, 0.1719], ["C", 0.1667, 0.3333, 0.1719], ["C", 0.3333, 0.6667, 0.1719], ["C", 0.3333, 0.1667, 0.1719], ["C", 0.5, 0.5, 0.1719], ["C", 0.6667, 0.8333, 0.1719], ["C", 0.5, 1.0, 0.1719], ["C", 0.6667, 0.3333, 0.1719], ["C", 0.8333, 0.6667, 0.1719], ["C", 0.8333, 0.1667, 0.1719], ["Si", 1.0, 0.5, 0.2118], ["Si", 0.1667, 0.8333, 0.2118], ["Si", 0.0, 0.0, 0.2118], ["Si", 0.1667, 0.3333, 0.2118], ["Si", 0.3333, 0.6667, 0.2118], ["Si", 0.3333, 0.1667, 0.2118], ["Si", 0.5, 0.5, 0.2118], ["Si", 0.6667, 0.8333, 0.2118], ["Si", 0.5, 1.0, 0.2118], ["Si", 0.6667, 0.3333, 0.2118], ["Si", 0.8333, 0.6667, 0.2118], ["Si", 0.8333, 0.1667, 0.2118], ["C", 0.1667, 0.6667, 0.225], ["C", 0.3333, 0.0, 0.225], ["C", 0.1667, 0.1667, 0.225], ["C", 0.3333, 0.5, 0.225], ["C", 0.5, 0.8333, 0.225], ["C", 0.5, 0.3333, 0.225], ["C", 0.6667, 0.6667, 0.225], ["C", 0.8333, 0.0, 0.225], ["C", 0.6667, 0.1667, 0.225], ["C", 0.8333, 0.5, 0.225], ["C", 0.0, 0.8333, 0.225], ["C", 0.0, 0.3333, 0.225], ["H", 0.1667, 0.6667, 0.2475], ["H", 0.3333, 0.0, 0.2475], ["H", 0.1667, 0.1667, 0.2475], ["H", 0.3333, 0.5, 0.2475], ["H", 0.5, 0.8333, 0.2475], ["H", 0.5, 0.3333, 0.2475], ["H", 0.6667, 0.6667, 0.2475], ["H", 0.8333, 0.0, 0.2475], ["H", 0.6667, 0.1667, 0.2475], ["H", 0.8333, 0.5, 0.2475], ["H", 0.0, 0.8333, 0.2475], ["H", 0.0, 0.3333, 0.2475], ["O", 0.6492, 0.6688, 0.6565], ["Si", 0.0017, 0.5587, 0.6414], ["O", 0.4446, 0.1133, 0.8993], ["O", 0.8576, 0.3399, 0.778], ["O", 0.8483, 0.1894, 0.9668], ["O", 0.5047, 0.9843, 0.8582], ["In", 0.0225, 0.7737, 0.7394], ["O", 0.2204, 0.5029, 0.8209], ["O", 0.6722, 0.0583, 0.9056], ["O", 0.6805, 0.8509, 0.9659], ["In", 0.2583, 0.1746, 0.8091], ["Si", 0.4723, 0.0405, 0.829], ["O", 0.341, 0.6548, 0.9665], ["O", 0.3326, 0.1167, 0.7746], ["O", 0.4509, 0.1243, 0.7244], ["In", 0.0153, 0.2594, 0.8806], ["In", 0.3596, 0.8234, 0.6383], ["O", 0.49, 0.9834, 0.6098], ["In", 0.0418, 0.3463, 0.7977], ["O", 0.3856, 0.1308, 0.8374], ["Si", 0.9952, 0.8394, 0.7979], ["O", 0.5657, 0.7005, 0.709], ["O", 0.6314, 0.1576, 0.8146], ["O", 0.3344, 0.6596, 0.6098], ["O", 0.8179, 0.621, 0.7259], ["O", 0.0069, 0.5238, 0.6084], ["O", 0.5783, 0.961, 0.7176], ["O", 0.6111, 0.0986, 0.7626], ["O", 0.0588, 0.5943, 0.729], ["O", 0.1418, 0.6895, 0.8488], ["Si", 0.2933, 0.4811, 0.8486], ["O", 0.7156, 0.671, 0.8732], ["O", 0.3752, 0.1684, 0.612], ["O", 0.3367, 0.9861, 0.6568], ["O", 0.8691, 0.4023, 0.6521], ["O", 0.6176, 0.531, 0.8255], ["O", 0.8862, 0.7158, 0.964], ["Si", 0.7272, 0.1765, 0.787], ["O", 0.849, 0.8233, 0.9184], ["In", 0.2297, 0.0668, 0.6833], ["In", 0.2182, 0.712, 0.8091], ["O", 0.1917, 0.4316, 0.7345], ["O", 0.4556, 0.6042, 0.8538], ["O", 0.1816, 0.8228, 0.9669], ["In", 0.8342, 0.4422, 0.741], ["O", 0.6024, 0.1889, 0.6494], ["Si", 0.6238, 0.6611, 0.8455], ["O", 0.5074, 0.0079, 0.9656], ["O", 0.2758, 0.2351, 0.7305], ["O", 0.052, 0.944, 0.6617], ["Si", 0.6564, 0.6648, 0.6226], ["Si", 0.7596, 0.5398, 0.811], ["O", 0.015, 0.4786, 0.9651], ["In", 0.2027, 0.672, 0.9403], ["Si", 0.5753, 0.0921, 0.8851], ["Si", 0.0394, 0.8575, 0.633], ["O", 0.3951, 0.9086, 0.8075], ["O", 0.6826, 0.8095, 0.8285], ["In", 0.7515, 0.897, 0.7912], ["O", 0.6322, 0.3467, 0.9622], ["In", 0.6485, 0.6142, 0.748], ["O", 0.8073, 0.435, 0.8263], ["O", 0.5109, 0.5209, 0.6102], ["In", 0.2576, 0.4818, 0.6385], ["Si", 0.9636, 0.8615, 0.9435], ["O", 0.1844, 0.2841, 0.7799], ["In", 0.3491, 0.2169, 0.8787], ["Si", 0.5159, 0.6663, 0.6747], ["Si", 0.5227, 0.7997, 0.7293], ["Si", 0.2788, 0.3618, 0.7506], ["Si", 0.193, 0.5807, 0.7428], ["O", 0.8916, 0.838, 0.7713], ["O", 0.1031, 0.7954, 0.7817], ["O", 0.3752, 0.5081, 0.6731], ["O", 0.9158, 0.2619, 0.8415], ["O", 0.6735, 0.5373, 0.9218], ["O", 0.4918, 0.4869, 0.9656], ["O", 0.4413, 0.476, 0.7587], ["O", 0.7306, 0.5092, 0.7773], ["O", 0.1457, 0.1796, 0.894], ["O", 0.974, 0.693, 0.6469], ["In", 0.1855, 0.1833, 0.9374], ["O", 0.891, 0.703, 0.8177], ["O", 0.4862, 0.7931, 0.6664], ["O", 0.5632, 0.7114, 0.9116], ["O", 0.4102, 0.3185, 0.9216], ["O", 0.8141, 0.1948, 0.6129], ["O", 0.9339, 0.4482, 0.8748], ["O", 0.9936, 0.999, 0.9656], ["O", 0.3185, 0.1515, 0.9665], ["O", 0.1548, 0.563, 0.7761], ["O", 0.7959, 0.6607, 0.609], ["O", 0.1585, 0.3206, 0.6115], ["Si", 0.7479, 0.2803, 0.631], ["O", 0.3491, 0.7222, 0.7357], ["Si", 0.5523, 0.4178, 0.9424], ["O", 0.6582, 0.8077, 0.61], ["Si", 0.3139, 0.1115, 0.7418], ["O", 0.3919, 0.2418, 0.6647], ["O", 0.1906, 0.4873, 0.8745], ["O", 0.1375, 0.3152, 0.9663], ["O", 0.0959, 0.6495, 0.9052], ["O", 0.0602, 0.9899, 0.8142], ["Si", 0.6956, 0.6866, 0.907], ["In", 0.3432, 0.0009, 0.9391], ["In", 0.5704, 0.8795, 0.934], ["O", 0.1227, 0.9541, 0.9277], ["O", 0.0089, 0.314, 0.9209], ["O", 0.9898, 0.9493, 0.6118], ["O", 0.6756, 0.2498, 0.8692], ["O", 0.2807, 0.3199, 0.846], ["O", 0.179, 0.9699, 0.7251], ["Si", 0.5973, 0.1138, 0.7289], ["O", 0.7355, 0.2591, 0.7181], ["O", 0.611, 0.7938, 0.7575], ["Si", 0.4363, 0.1515, 0.6429], ["O", 0.3729, 0.8451, 0.9197], ["Si", 0.9917, 0.3214, 0.9533], ["Si", 0.8211, 0.3424, 0.8515], ["Si", 0.0987, 0.5868, 0.8755], ["O", 0.6902, 0.3546, 0.6084], ["O", 0.1587, 0.601, 0.6545], ["O", 0.8373, 0.1123, 0.7911], ["O", 0.16, 0.8448, 0.6112]]}, "definitions": "The barrier for holes is the channel's valence edge less the insulator's, and that for electrons is the insulator's conduction edge less the channel's. By our own rule, the glass's valence edge passes over one filled level for every 20 anions, which in oxides usually puts it 0.2 to 0.7 eV under the highest, and with nitrogen can put it further. Its conduction edge passes over up to as many empty levels that are spread over fewer than ten atoms.", "run_times": ["r²SCAN and HSE06 on the channel's crystal (8 atoms): 8 s on 16 vCPUs (Intel Xeon).", "melt, quench and vibrations of the glass with PET-MAD, 6 runs (112 atoms): 920 to 2,417 s each on 4 vCPUs (AMD EPYC, Intel Xeon).", "r²SCAN relaxation of the glass in the DFT code, 6 runs (112 atoms): 175 to 340 s each on 16 vCPUs (AMD EPYC, Intel Xeon).", "levels of the glass in the DFT code, once with HSE06 and twice with dielectric-dependent PBE0, 6 runs (112 atoms): 229 to 602 s each on 16 vCPUs (AMD EPYC, Intel Xeon).", "melt and quench of the insulator on the channel with PET-MAD, 10 runs (292 atoms): 1,297 to 2,616 s each on 16 vCPUs (AMD EPYC).", "r²SCAN relaxation of the stack in the DFT code, 10 runs (388 atoms): 229 to 1,146 s each on 16 vCPUs (AMD EPYC, Intel Xeon)."]}